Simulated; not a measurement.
{"formula": "Rb6CuSi2O8", "space_group": "P-1", "property": "band gap", "method": {"name": "HSE06, without phonons or spin–orbit coupling", "program": "dft", "known_error": "In our tests on nine magnetic oxides of copper, HSE06's gap was always wider than the measured one, by 1.4 eV on average."}, "notes": ["Whether the gap is direct is judged in the zone of the magnetic cell, which is twice as large as the crystal's primitive cell and folds its bands.", "Excitations within a partly filled d shell can absorb light far below this gap.", "The remaining notes are on the crystal's structure and ground state.", "r²SCAN can choose the wrong magnetic order, or give one to a crystal that really has none."], "values": {"band_gap_eV": 3.76, "gap_type": "indirect, but nearly direct", "least_direct_gap_eV": 3.77, "sizes_of_the_largest_moments_within_atomic_spheres_μB": {"Cu": 0.68}}, "structure": {"cell": {"a": 6.458, "b": 6.906, "c": 7.756, "alpha": 84.72, "beta": 87.31, "gamma": 69.81}, "sites": [["Rb", "2i", 0.2002, 0.1979, 0.5214], ["Rb", "2i", 0.2756, 0.3071, 0.0481], ["Rb", "2i", 0.3443, 0.6691, 0.3349], ["Cu", "1a", 0, 0, 0], ["Si", "2i", 0.2168, 0.7478, 0.7717], ["O", "2i", 0.01, 0.0415, 0.2461], ["O", "2i", 0.171, 0.547, 0.7116], ["O", "2i", 0.2439, 0.7364, 0.9861], ["O", "2i", 0.4277, 0.7826, 0.6691]], "relaxed_in": "r²SCAN", "starting_structure": "a guess, made by putting other elements into another crystal's structure, and relaxing or resizing it with learned potentials"}, "ground_state": {"method": "r²SCAN", "program": "dft", "energy_above_hull_meV_per_atom": 0, "band_gap_eV": 1.68, "magnetic_order": "antiferromagnetic"}, "run_times": {"this_property": ["HSE06 single point with band energies (34 atoms, 12 k-points, bands at 6 k-points, spin-polarised): 43 s on 32 vCPUs (AMD EPYC)."]}}